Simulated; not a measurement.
{"formula": "Ca4PtAg3", "space_group": "P4/mmm", "property": "relaxed structure and formation energy", "method": {"name": "r²SCAN", "program": "our DFT code", "known_error": "On alloys and other crystals with few anions or none in our tests, it missed measured formation enthalpies by 0.05 eV per atom and volumes by 1.5% on average. Its competing phases and elements may have used any of our builds. Put on one zero, their energies agreed within 0.13 meV per atom in nine of ten, but about one magnetic run in fifty ended in another state."}, "notes": ["A learned potential took the relaxation's first steps, and DFT finished it. No distortion of lower symmetry was looked for, except any that an order of spins or orbitals brings, so the crystal may be unstable against one.", "The values with spin–orbit coupling rest on a further run, with no atom moved. All the others leave it out. In our tests on six compounds, our DFT code and VASP differed by 0.01 eV per atom on average in the coupling's effect on the formation energy.", "The hull is built from a list of measured and predicted phases of these elements, in the same method. Most of those were relaxed by a learned potential and then loosely by DFT, which in a few left the potential's cell as it was.", "In our tests the cohesive energies of 22 transition metals missed by 0.4 eV per atom on average, and a compound carries its elements' errors in proportion.", "The states at the Fermi level are averaged over about 0.1 eV.", "A label such as Ca1 counts that element's sites, in the structure's order.", "The formation energy is relative to fcc Ca, fcc Pt and fcc Ag."], "values": {"formation_energy_eV_per_atom": -0.455, "energy_above_hull_meV_per_atom": 35, "cohesive_energy_eV_per_atom": 3.28, "band_gap_eV": 0.0, "states_at_fermi_level_per_eV_per_atom": 0.6, "unenhanced_sommerfeld_coefficient_mJ_per_K2_per_mol_of_atoms": 1.41, "density_g_per_cm3": 5.91, "volume_Å3_per_atom": 23.85, "magnetic_order": "none", "formation_energy_with_spin_orbit_eV_per_atom": -0.439, "band_gap_with_spin_orbit_eV": 0.0, "states_at_fermi_level_with_spin_orbit_per_eV_per_atom": 0.63, "dimensions_of_bonding": 3, "is_polar": false, "nearest_neighbours_Å": {"Ca–Pt": 3.03, "Ca–Ag": 3.17}, "neighbours": {"Ca1": "4 Pt at 3.03 Å, 4 Ag at 3.19 Å and 5 Ca (1 at 3.26 and 4 at 3.62 Å)", "Ca2": "8 Ag (4 at 3.17 and 4 at 3.18 Å) and 4 Ca at 3.62 Å", "Pt": "8 Ca at 3.03 Å and 2 Ag at 3.53 Å", "Ag1": "8 Ca at 3.17 Å and 4 Ag at 3.62 Å", "Ag2": "8 Ca (4 at 3.18 and 4 at 3.19 Å), 1 Pt at 3.53 Å and 4 Ag at 3.62 Å"}, "shortest_distances_of_other_pairs_Å": {"Pt–Pt": 3.62}, "lowest_mixture_of_other_formulas": [{"formula": "CaAg", "space_group": "Cmcm", "share_of_atoms": 0.5, "formation_energy_eV_per_atom": -0.306, "structure_is_from": "the Materials Project"}, {"formula": "Ca2PtAg", "space_group": "P2_1/m", "share_of_atoms": 0.5, "formation_energy_eV_per_atom": -0.675, "structure_is_from": "Alexandria"}], "energy_above_that_mixture_meV_per_atom": 35}, "structure": {"cell": {"a": 3.618, "c": 14.575}, "sites": [["Ca", "2g", 0, 0, 0.1117], ["Ca", "2g", 0, 0, 0.3713], ["Pt", "1c", 0.5, 0.5, 0], ["Ag", "1d", 0.5, 0.5, 0.5], ["Ag", "2h", 0.5, 0.5, 0.2423]], "relaxed_in": "r²SCAN", "before_relaxation": {"source": "a calculated one from the Alexandria database", "space_group": "P4/mmm", "cell": {"a": 3.627, "c": 14.868}, "sites": [["Ca", "2g", 0, 0, 0.1113], ["Ca", "2g", 0, 0, 0.3721], ["Pt", "1c", 0.5, 0.5, 0], ["Ag", "1d", 0.5, 0.5, 0.5], ["Ag", "2h", 0.5, 0.5, 0.2433]]}}, "notes_on_the_results": {"notes": ["Another structure of this formula, one built by analogy with a form of Pr₄PtAg₃, in space group Pm, lies 35 meV per atom below the crystal. That structure has a formation energy of −0.490 eV per atom and 25.5 Å³ per atom, and is listed with 8 atoms in its primitive cell. On its own mesh of k-points, that structure's gap is zero in r²SCAN.", "No lower state came from starting with parallel or opposed spins. The first, coarse run had moments, which died in the relaxation."]}, "run_times": {"relaxation_and_ground_state": ["The learned potential PET-MAD, first guess at the structure, which DFT may not use (8 atoms): 14 s on 4 vCPUs (Intel Xeon).", "Our DFT code, r²SCAN single point, 12 runs: from 9 s (8 atoms, 196 k-points, light settings) to 30 s (16 atoms, 98 k-points, spin-polarised, light settings) on 4 vCPUs (AMD EPYC), summing to 3.5 min.", "Our DFT code, r²SCAN single point (16 atoms, 128 k-points, spin-polarised, light settings): 15 s on 16 vCPUs (AMD EPYC).", "Our DFT code, r²SCAN relaxation (8 atoms, 200 k-points, spin-polarised, 4 steps): 26 s on 16 vCPUs (AMD EPYC).", "Our DFT code, r²SCAN single point with band energies (8 atoms, 256 k-points, bands at 130 k-points): 8 s on 16 vCPUs (AMD EPYC).", "Our DFT code, r²SCAN single point with density of states (8 atoms, 98 k-points, 784-point k-mesh for the density of states): 16 s on 4 vCPUs (AMD EPYC).", "Our DFT code, r²SCAN+SOC single point with density of states (8 atoms, 98 k-points, 784-point k-mesh for the density of states): 22 s on 16 vCPUs (AMD EPYC).", "Together these used 35 vCPU-minutes."]}}